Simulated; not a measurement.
{"formula": "CsCe2CuSeS3", "space_group": "Cmcm", "property": "band gap", "method": {"name": "HSE06, without phonons or spin–orbit coupling", "program": "dft", "known_error": "We have no test on such magnets, and in our tests on 44 magnetic insulators of 3d metals HSE06 missed the measured gap by 0.7 eV on average."}, "notes": ["Coordinates of k are in the reciprocal axes of the conventional cell.", "The remaining notes are on the crystal's structure and ground state.", "r²SCAN leaves the 4f electron of trivalent Ce at the Fermi level, which can make an insulator a metal. A partly filled 4f shell has several states in r²SCAN, and a calculation can end in one that is up to 0.1 eV per atom above the lowest.", "r²SCAN+rVV10 can choose the wrong magnetic order, or give one to a crystal that really has none."], "caution": "The crystal's structure or ground state is in some doubt; see the notes after the results.", "values": {"band_gap_eV": 2.07, "gap_type": "indirect", "valence_top_at": "zone-boundary point k = (0, 1, 0.5)", "conduction_bottom_at": "zone-boundary point k = (0, 1, 0)", "least_direct_gap_eV": 2.11, "least_direct_gap_at": "zone-boundary point k = (0, 1, 0)"}, "structure": {"cell": {"a": 4.181, "b": 14.632, "c": 14.129}, "sites": [["Cs", "4c", 0, 0.0999, 0.25], ["Ce", "8f", 0, 0.3609, 0.0611], ["Cu", "4c", 0, 0.8287, 0.25], ["Se", "4a", 0, 0, 0], ["S", "4c", 0, 0.4114, 0.25], ["S", "8f", 0, 0.2586, 0.6119]], "relaxed_in": "r²SCAN+rVV10", "starting_structure": "a calculated one from the Open Quantum Materials Database"}, "ground_state": {"method": "r²SCAN+rVV10", "program": "dft", "energy_above_hull_meV_per_atom": 0, "band_gap_eV": 0.43, "magnetic_order": "antiferromagnetic", "kind_of_order_is_decided_in_this_method": false}, "notes_on_the_results": {"notes": ["At their nearest, the two edges' k-points lie 0.22 Å⁻¹ apart.", "The remaining notes are on the crystal's structure and ground state.", "The magnetic order is undecided, since the lowest states are too close to rank with confidence.", "The gap depends on the order: in r²SCAN+rVV10 and on the same k-points, another state, with a net moment of 2.0 μB per formula unit, has a gap that is 0.13 eV narrower."]}, "run_times": {"this_property": ["HSE06 single point with band energies (16 atoms, 20 k-points, bands at 5 k-points, spin-polarised): 20 min on 16 vCPUs (Intel Xeon)."]}}